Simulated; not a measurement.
{"material": "amorphous Al₀.₈Y₀.₂O₁.₅ on GaAs", "family": "amorphous insulators on silicon, germanium and other cubic channels", "design": {"channel": "GaAs", "host": "Al", "guest": "Y", "share": 0.2, "nitrogen": 0}, "what": "one periodic stack of amorphous Al₀.₈Y₀.₂O₁.₅ and GaAs(001), with two interfaces", "formula": "Al48Ga48Y12As40O102", "method": "A stack is periodic, with two abrupt interfaces on GaAs(001), and has no native oxide, interlayer, hydrogen or fixed charge. Both of the channel's faces end in Ga. The insulator has just enough extra anions to take the electrons of the faces' cut bonds. The insulator was melted and quenched between the faces by the learned potential PET-MAD, with every mass set to 25 u, under restraints that keep the channel whole, its back bonds free of anions, the anions apart and the film unpolarised. Then r²SCAN relaxed it for up to about eight steps at one k-point, with the channel's inner planes held, and lined up the two sides by the potentials at their atoms. The insulator's edges are medians over 6 cells of the glass alone, which PET-MAD quenched and r²SCAN relaxed. They are from PBE0 with 1/ε∞ of exact exchange, in one snapshot of PET-MAD's zero-point and 300 K vibrations. The channel's edges are HSE06's at r²SCAN's lattice, with the valence edge raised as spin–orbit coupling raises r²SCAN's. The code is our DFT code, but for the channel's lattice and spin–orbit shift and the glass's ε∞, which are VASP's.", "check_against_measurements": {"summary": "This method failed its check, against internal photoemission from one group on 12 channels and photoemission from seven groups on silicon. Between channels, a change in the insulator's conduction edge over the channel's valence edge was 0.68 eV off (root mean square), where 0.5 was allowed and predicting no change gives 0.70. A change of insulator was 0.69 eV off for electrons, against 0.64, and 0.87 for holes, against 0.92. Without silica, both were about twice as far off as predicting no change. Against internal photoemission, the conduction edges of insulators other than silica lay 0.5 eV too low on silicon, on average, and 0.5 eV too high on germanium. Barriers for holes were 0.7 eV too high on average, and Al₂O₃'s and HfO₂'s on silicon 0.9 to 2.3 eV too high. Nine of the alloy channels weren't compared, SiGe among them. The channel's gap, which the barrier for electrons subtracts, is unchecked, as are the density, the permittivity and the bonds.", "properties": {}}, "caveats": ["The potential feels no long-range field, and it sets where the ions near the interface end up, and so the interface's dipole. Melting eight pairs again in r²SCAN moved their mean barriers by up to 0.7 eV, and the standard errors leave that out.", "A stack has a gap if r²SCAN gives it over 0.3 eV at its one k-point. The others are averaged in, and the mean is unsound if they are the majority.", "By our own rule, a cell is partly crystallised if its cations' strongest Bragg peak is over half a perfect crystal's. Glassy ones have 0.15 to 0.4 of it, and some lie between.", "The hybrid's gaps of these glasses can miss those of real films by about 2 eV either way. Silica's is 9.9 eV against a measured 8.9 (Afanas'ev and Stesmans, 2000)."], "against_photoemission": "This very pair wasn't compared. In the check's Al₂O₃ on GaAs, the insulator's conduction edge over the channel's valence edge is 0.12 eV below one group's measured value, and the barrier for holes is 1.19 eV above what follows from that group's gap of the insulator. This design may miss by another amount.", "this_stack": {"electron_barrier_ev": 2.483, "hole_barrier_ev": 3.178, "r2scan_gap_at_one_k_point_ev": 1.761}, "mean_of_all_stacks": {"electron_barrier_ev": 2.102, "hole_barrier_ev": 3.559, "percent_with_a_gap": 100.0}, "partly_crystallised": false, "strongest_bragg_peak_of_the_cations": 0.121, "mean_atom_of_the_channel_faces": {"bonds_to_insulator_anions": 2.062, "bonds_to_insulator_cations": 0.188, "bonds_along_the_face": 0.0, "share_with_under_four_bonds": 0.0}, "largest_force_left_ev_angstrom": 0.048, "quench_ps": 13.8, "structure_from_learned_potential": {"lattice_angstrom": [[11.336, 0.0, 0.0], [0.0, 11.336, 0.0], [0.0, 0.0, 32.196]], "sites_fractional": [["Ga", 0.9498, 0.9674, 0.4478], ["Ga", 0.3014, 0.297, 0.4447], ["Ga", 0.0249, 0.5309, 0.444], ["Ga", 0.2193, 0.7515, 0.4418], ["Ga", 0.5519, 0.0251, 0.4444], ["Ga", 0.7262, 0.2625, 0.4331], ["Ga", 0.5239, 0.5214, 0.4349], ["Ga", 0.7462, 0.7364, 0.435], ["As", 0.1371, 0.3831, 0.4021], ["As", 0.3867, 0.1281, 0.4048], ["As", 0.1091, 0.8854, 0.3984], ["As", 0.3772, 0.6465, 0.3995], ["As", 0.6226, 0.3886, 0.3874], ["As", 0.8781, 0.1324, 0.4013], ["As", 0.6259, 0.8761, 0.3953], ["As", 0.8889, 0.6294, 0.3936], ["Ga", 0.0088, 0.2537, 0.3557], ["Ga", 0.2508, 0.0056, 0.3559], ["Ga", 0.0046, 0.7566, 0.3502], ["Ga", 0.2558, 0.5068, 0.3548], ["Ga", 0.4966, 0.247, 0.3516], ["Ga", 0.7567, 0.0056, 0.3535], ["Ga", 0.4993, 0.7563, 0.3514], ["Ga", 0.7608, 0.5092, 0.3497], ["As", 0.125, 0.125, 0.3081], ["As", 0.375, 0.375, 0.3081], ["As", 0.125, 0.625, 0.3081], ["As", 0.375, 0.875, 0.3081], ["As", 0.625, 0.125, 0.3081], ["As", 0.875, 0.375, 0.3081], ["As", 0.625, 0.625, 0.3081], ["As", 0.875, 0.875, 0.3081], ["Ga", 0.0, 0.0, 0.2641], ["Ga", 0.25, 0.25, 0.2641], ["Ga", 0.0, 0.5, 0.2641], ["Ga", 0.25, 0.75, 0.2641], ["Ga", 0.5, 0.0, 0.2641], ["Ga", 0.75, 0.25, 0.2641], ["Ga", 0.5, 0.5, 0.2641], ["Ga", 0.75, 0.75, 0.2641], ["As", 0.125, 0.375, 0.2201], ["As", 0.375, 0.125, 0.2201], ["As", 0.125, 0.875, 0.2201], ["As", 0.375, 0.625, 0.2201], ["As", 0.625, 0.375, 0.2201], ["As", 0.875, 0.125, 0.2201], ["As", 0.625, 0.875, 0.2201], ["As", 0.875, 0.625, 0.2201], ["Ga", 0.0, 0.25, 0.1761], ["Ga", 0.25, 0.0, 0.1761], ["Ga", 0.0, 0.75, 0.1761], ["Ga", 0.25, 0.5, 0.1761], ["Ga", 0.5, 0.25, 0.1761], ["Ga", 0.75, 0.0, 0.1761], ["Ga", 0.5, 0.75, 0.1761], ["Ga", 0.75, 0.5, 0.1761], ["As", 0.125, 0.125, 0.132], ["As", 0.375, 0.375, 0.132], ["As", 0.125, 0.625, 0.132], ["As", 0.375, 0.875, 0.132], ["As", 0.625, 0.125, 0.132], ["As", 0.875, 0.375, 0.132], ["As", 0.625, 0.625, 0.132], ["As", 0.875, 0.875, 0.132], ["Ga", 0.0074, 0.9926, 0.0883], ["Ga", 0.2527, 0.2486, 0.0877], ["Ga", 0.0029, 0.495, 0.0876], ["Ga", 0.249, 0.7528, 0.0869], ["Ga", 0.5019, 0.0016, 0.0862], ["Ga", 0.7577, 0.2452, 0.0883], ["Ga", 0.5001, 0.5063, 0.0882], ["Ga", 0.7445, 0.7528, 0.0862], ["As", 0.1321, 0.3725, 0.042], ["As", 0.3818, 0.1311, 0.0419], ["As", 0.1289, 0.8724, 0.0386], ["As", 0.3842, 0.6436, 0.043], ["As", 0.633, 0.3793, 0.048], ["As", 0.8963, 0.1248, 0.0455], ["As", 0.6222, 0.8813, 0.0385], ["As", 0.8759, 0.6219, 0.0456], ["Ga", 0.0499, 0.2149, 0.9973], ["Ga", 0.2655, 0.0003, 0.9968], ["Ga", 0.9748, 0.7559, 0.9997], ["Ga", 0.2756, 0.4968, 0.0062], ["Ga", 0.4901, 0.2894, 0.0041], ["Ga", 0.7809, 0.9909, 0.0042], ["Ga", 0.4988, 0.7608, 0.9879], ["Ga", 0.7346, 0.517, 0.003], ["O", 0.9383, 0.5261, 0.679], ["O", 0.8406, 0.2297, 0.7449], ["O", 0.9421, 0.2515, 0.6707], ["Al", 0.2445, 0.1935, 0.5436], ["O", 0.1278, 0.6378, 0.4674], ["Al", 0.3515, 0.4336, 0.5124], ["O", 0.7465, 0.6583, 0.6875], ["Y", 0.1147, 0.0289, 0.7208], ["O", 0.7016, 0.5465, 0.7693], ["Al", 0.8157, 0.9462, 0.7391], ["Al", 0.4904, 0.0442, 0.539], ["O", 0.5524, 0.1768, 0.7267], ["O", 0.3896, 0.4005, 0.9827], ["Al", 0.5541, 0.8694, 0.7402], ["O", 0.715, 0.3421, 0.4847], ["Al", 0.8279, 0.4116, 0.575], ["O", 0.9137, 0.4199, 0.8479], ["O", 0.6187, 0.6911, 0.6005], ["O", 0.2736, 0.2946, 0.5024], ["O", 0.1742, 0.9489, 0.5686], ["O", 0.8073, 0.069, 0.5213], ["O", 0.349, 0.2334, 0.9214], ["O", 0.3131, 0.6993, 0.6733], ["Y", 0.6617, 0.3248, 0.7554], ["O", 0.0068, 0.858, 0.6265], ["O", 0.8739, 0.719, 0.8444], ["O", 0.1283, 0.0786, 0.6542], ["O", 0.511, 0.0428, 0.9003], ["O", 0.7643, 0.5299, 0.5435], ["Al", 0.5582, 0.5934, 0.7896], ["Al", 0.4551, 0.7142, 0.8751], ["O", 0.421, 0.0853, 0.6423], ["O", 0.3842, 0.8508, 0.868], ["Al", 0.9237, 0.1439, 0.5517], ["O", 0.1767, 0.7658, 0.8973], ["Al", 0.213, 0.8811, 0.8624], ["Al", 0.2011, 0.6424, 0.8514], ["O", 0.4103, 0.425, 0.4608], ["O", 0.9241, 0.0648, 0.8958], ["O", 0.5075, 0.9682, 0.7789], ["O", 0.2714, 0.3511, 0.7744], ["O", 0.1095, 0.63, 0.6194], ["Al", 0.9679, 0.2895, 0.7227], ["Y", 0.2429, 0.6878, 0.7509], ["O", 0.5794, 0.6747, 0.841], ["Al", 0.6522, 0.3273, 0.6477], ["O", 0.753, 0.4756, 0.9453], ["O", 0.8709, 0.8675, 0.98], ["O", 0.5601, 0.2804, 0.8791], ["O", 0.5742, 0.9607, 0.4982], ["O", 0.5897, 0.7309, 0.7587], ["O", 0.997, 0.6737, 0.9498], ["Y", 0.8092, 0.8261, 0.6546], ["Al", 0.8363, 0.2883, 0.8486], ["O", 0.6492, 0.1457, 0.4618], ["Y", 0.0931, 0.374, 0.816], ["Al", 0.1991, 0.6727, 0.5257], ["O", 0.3041, 0.1091, 0.7425], ["Al", 0.0349, 0.5423, 0.7256], ["Al", 0.7313, 0.6801, 0.7418], ["Y", 0.835, 0.8998, 0.914], ["O", 0.3486, 0.3822, 0.8491], ["O", 0.2949, 0.2715, 0.5954], ["O", 0.7166, 0.8162, 0.5452], ["Al", 0.4797, 0.3111, 0.834], ["O", 0.0465, 0.674, 0.7531], ["O", 0.3302, 0.5052, 0.6291], ["O", 0.9592, 0.9996, 0.7641], ["O", 0.2567, 0.0068, 0.8979], ["Al", 0.4069, 0.4039, 0.5962], ["O", 0.6762, 0.9248, 0.6235], ["Al", 0.0272, 0.5031, 0.6333], ["Al", 0.855, 0.1293, 0.7857], ["O", 0.1891, 0.5295, 0.7135], ["Y", 0.6129, 0.0438, 0.8318], ["Y", 0.9024, 0.5634, 0.8943], ["O", 0.7788, 0.273, 0.8995], ["O", 0.1015, 0.2186, 0.7356], ["O", 0.7443, 0.6861, 0.9064], ["Al", 0.4505, 0.1055, 0.7604], ["Y", 0.9898, 0.8105, 0.7976], ["O", 0.2486, 0.5324, 0.5284], ["Al", 0.7187, 0.7411, 0.8548], ["O", 0.0637, 0.7487, 0.5435], ["O", 0.8674, 0.6841, 0.6021], ["O", 0.9522, 0.2558, 0.9567], ["Al", 0.3223, 0.8512, 0.682], ["O", 0.7316, 0.2258, 0.8154], ["Y", 0.5815, 0.0428, 0.6693], ["Al", 0.7787, 0.5154, 0.6702], ["O", 0.2692, 0.8965, 0.6336], ["O", 0.3413, 0.0764, 0.5351], ["O", 0.5796, 0.2571, 0.9558], ["Al", 0.3961, 0.9449, 0.912], ["Al", 0.7418, 0.6672, 0.5697], ["O", 0.8145, 0.8689, 0.4661], ["Al", 0.2538, 0.2524, 0.7351], ["Al", 0.7019, 0.204, 0.5178], ["Al", 0.8554, 0.1678, 0.9305], ["O", 0.3448, 0.6084, 0.8717], ["O", 0.523, 0.4234, 0.7988], ["O", 0.6254, 0.634, 0.9874], ["O", 0.952, 0.1909, 0.8245], ["Al", 0.2204, 0.1509, 0.9152], ["O", 0.5006, 0.3272, 0.6322], ["O", 0.6659, 0.5943, 0.4616], ["O", 0.4773, 0.1773, 0.8085], ["O", 0.5842, 0.1597, 0.548], ["O", 0.3125, 0.3044, 0.6862], ["O", 0.8218, 0.2715, 0.5509], ["O", 0.472, 0.9116, 0.572], ["Al", 0.0343, 0.0961, 0.8588], ["O", 0.7043, 0.8927, 0.864], ["O", 0.9244, 0.1087, 0.6049], ["O", 0.2385, 0.8117, 0.4971], ["O", 0.1902, 0.7706, 0.8182], ["O", 0.7437, 0.4361, 0.6215], ["O", 0.2907, 0.7289, 0.5753], ["O", 0.1303, 0.2072, 0.8757], ["O", 0.5548, 0.4872, 0.9123], ["Al", 0.63, 0.6108, 0.9334], ["O", 0.6881, 0.4062, 0.6942], ["Al", 0.319, 0.8847, 0.5811], ["O", 0.4613, 0.4286, 0.5487], ["Al", 0.7331, 0.9327, 0.509], ["O", 0.0275, 0.9833, 0.4963], ["Al", 0.6534, 0.3611, 0.9199], ["O", 0.6815, 0.9114, 0.7117], ["O", 0.5116, 0.725, 0.9278], ["Al", 0.3409, 0.4682, 0.8014], ["O", 0.7103, 0.1846, 0.65], ["O", 0.2359, 0.5594, 0.9546], ["Y", 0.0775, 0.2423, 0.6197], ["O", 0.2168, 0.8681, 0.7225], ["O", 0.7504, 0.0156, 0.7841], ["O", 0.0958, 0.5609, 0.8836], ["O", 0.0848, 0.1851, 0.5519], ["O", 0.3781, 0.9094, 0.9659], ["O", 0.7631, 0.0552, 0.9511], ["O", 0.8377, 0.7924, 0.7524], ["Al", 0.0126, 0.7328, 0.5947], ["Al", 0.1363, 0.6483, 0.9285], ["O", 0.9955, 0.4169, 0.7539], ["O", 0.8732, 0.0005, 0.6869], ["O", 0.0834, 0.9579, 0.8424], ["Al", 0.6034, 0.8377, 0.5869], ["Al", 0.1176, 0.8885, 0.5225], ["Al", 0.3785, 0.2253, 0.6426], ["Al", 0.8563, 0.1294, 0.6542], ["Al", 0.2706, 0.6523, 0.6234], ["Al", 0.4945, 0.1867, 0.9163], ["O", 0.1955, 0.5366, 0.8098], ["O", 0.4021, 0.5984, 0.7787], ["O", 0.9097, 0.4885, 0.4778], ["O", 0.1671, 0.1181, 0.9681], ["Al", 0.1255, 0.9561, 0.6219], ["O", 0.4589, 0.8964, 0.6989], ["Y", 0.3632, 0.4465, 0.9138], ["O", 0.9706, 0.4207, 0.5931], ["Al", 0.7634, 0.4904, 0.4896], ["Al", 0.2552, 0.4473, 0.6742], ["O", 0.1262, 0.4006, 0.6516]]}, "structure_after_r2scan": {"lattice_angstrom": [[11.336, 0.0, 0.0], [0.0, 11.336, 0.0], [0.0, 0.0, 32.196]], "sites_fractional": [["Ga", 0.9394, 0.9598, 0.4476], ["Ga", 0.2939, 0.2888, 0.444], ["Ga", 0.0168, 0.5226, 0.4433], ["Ga", 0.211, 0.7454, 0.4417], ["Ga", 0.5447, 0.0162, 0.4435], ["Ga", 0.7198, 0.2547, 0.4327], ["Ga", 0.5148, 0.5137, 0.4348], ["Ga", 0.739, 0.7278, 0.4344], ["As", 0.1329, 0.3781, 0.4016], ["As", 0.3828, 0.1235, 0.4042], ["As", 0.1041, 0.8826, 0.3986], ["As", 0.3716, 0.6428, 0.4], ["As", 0.6182, 0.3842, 0.3875], ["As", 0.8734, 0.1277, 0.4015], ["As", 0.622, 0.8702, 0.3945], ["As", 0.885, 0.6255, 0.3933], ["Ga", 0.0057, 0.2504, 0.3556], ["Ga", 0.2478, 0.0023, 0.3559], ["Ga", 0.0016, 0.7536, 0.3503], ["Ga", 0.2525, 0.5034, 0.3549], ["Ga", 0.4933, 0.2436, 0.3514], ["Ga", 0.7535, 0.0021, 0.3533], ["Ga", 0.495, 0.7512, 0.3513], ["Ga", 0.7571, 0.5055, 0.3499], ["As", 0.125, 0.125, 0.3081], ["As", 0.375, 0.375, 0.3081], ["As", 0.125, 0.625, 0.3081], ["As", 0.375, 0.875, 0.3081], ["As", 0.625, 0.125, 0.3081], ["As", 0.875, 0.375, 0.3081], ["As", 0.625, 0.625, 0.3081], ["As", 0.875, 0.875, 0.3081], ["Ga", 0.0, 0.0, 0.2641], ["Ga", 0.25, 0.25, 0.2641], ["Ga", 0.0, 0.5, 0.2641], ["Ga", 0.25, 0.75, 0.2641], ["Ga", 0.5, 0.0, 0.2641], ["Ga", 0.75, 0.25, 0.2641], ["Ga", 0.5, 0.5, 0.2641], ["Ga", 0.75, 0.75, 0.2641], ["As", 0.125, 0.375, 0.2201], ["As", 0.375, 0.125, 0.2201], ["As", 0.125, 0.875, 0.2201], ["As", 0.375, 0.625, 0.2201], ["As", 0.625, 0.375, 0.2201], ["As", 0.875, 0.125, 0.2201], ["As", 0.625, 0.875, 0.2201], ["As", 0.875, 0.625, 0.2201], ["Ga", 0.0, 0.25, 0.1761], ["Ga", 0.25, 0.0, 0.1761], ["Ga", 0.0, 0.75, 0.1761], ["Ga", 0.25, 0.5, 0.1761], ["Ga", 0.5, 0.25, 0.1761], ["Ga", 0.75, 0.0, 0.1761], ["Ga", 0.5, 0.75, 0.1761], ["Ga", 0.75, 0.5, 0.1761], ["As", 0.125, 0.125, 0.132], ["As", 0.375, 0.375, 0.132], ["As", 0.125, 0.625, 0.132], ["As", 0.375, 0.875, 0.132], ["As", 0.625, 0.125, 0.132], ["As", 0.875, 0.375, 0.132], ["As", 0.625, 0.625, 0.132], ["As", 0.875, 0.875, 0.132], ["Ga", 0.0078, 0.9908, 0.0882], ["Ga", 0.2516, 0.2472, 0.0874], ["Ga", 0.0032, 0.4927, 0.0874], ["Ga", 0.2487, 0.751, 0.0868], ["Ga", 0.5018, 0.9993, 0.0865], ["Ga", 0.7571, 0.245, 0.0885], ["Ga", 0.5001, 0.5048, 0.0879], ["Ga", 0.7441, 0.7509, 0.0863], ["As", 0.1254, 0.3648, 0.0414], ["As", 0.377, 0.1232, 0.042], ["As", 0.1228, 0.8642, 0.0385], ["As", 0.379, 0.6362, 0.0426], ["As", 0.6278, 0.3728, 0.0474], ["As", 0.891, 0.1204, 0.046], ["As", 0.6159, 0.8728, 0.0391], ["As", 0.8699, 0.6144, 0.0457], ["Ga", 0.0424, 0.2028, 0.9969], ["Ga", 0.26, 0.9892, 0.9974], ["Ga", 0.966, 0.7471, 0.9992], ["Ga", 0.2685, 0.4883, 0.0061], ["Ga", 0.4824, 0.2802, 0.0043], ["Ga", 0.7741, 0.9833, 0.0064], ["Ga", 0.4877, 0.7521, 0.9872], ["Ga", 0.7263, 0.5117, 0.0025], ["O", 0.9237, 0.5113, 0.6774], ["O", 0.8261, 0.2127, 0.745], ["O", 0.9248, 0.2352, 0.6698], ["Al", 0.2311, 0.1815, 0.5427], ["O", 0.1186, 0.631, 0.4665], ["Al", 0.3384, 0.4229, 0.512], ["O", 0.7299, 0.64, 0.6866], ["Y", 0.1005, 0.0119, 0.721], ["O", 0.6855, 0.528, 0.7681], ["Al", 0.7997, 0.9283, 0.7383], ["Al", 0.4762, 0.0311, 0.5379], ["O", 0.5368, 0.1599, 0.7269], ["O", 0.3822, 0.3913, 0.9831], ["Al", 0.5375, 0.8509, 0.7397], ["O", 0.7024, 0.3321, 0.4842], ["Al", 0.8139, 0.397, 0.5738], ["O", 0.8988, 0.4022, 0.8469], ["O", 0.6027, 0.6752, 0.598], ["O", 0.2624, 0.2833, 0.5016], ["O", 0.1605, 0.9365, 0.5688], ["O", 0.7949, 0.0556, 0.5205], ["O", 0.3378, 0.2161, 0.9221], ["O", 0.2974, 0.6825, 0.6722], ["Y", 0.6475, 0.3086, 0.7549], ["O", 0.9933, 0.8417, 0.6265], ["O", 0.8567, 0.6946, 0.8414], ["O", 0.1122, 0.0628, 0.6544], ["O", 0.5007, 0.0271, 0.9005], ["O", 0.7541, 0.5169, 0.5422], ["Al", 0.5429, 0.5742, 0.7892], ["Al", 0.4418, 0.6972, 0.8744], ["O", 0.4073, 0.0704, 0.6419], ["O", 0.3728, 0.8347, 0.867], ["Al", 0.9105, 0.1302, 0.5507], ["O", 0.1671, 0.7481, 0.8969], ["Al", 0.1993, 0.8642, 0.8621], ["Al", 0.1871, 0.6254, 0.8516], ["O", 0.3995, 0.4176, 0.4604], ["O", 0.9058, 0.049, 0.896], ["O", 0.4917, 0.9506, 0.7782], ["O", 0.2548, 0.3347, 0.7739], ["O", 0.0946, 0.6142, 0.6181], ["Al", 0.951, 0.2723, 0.7216], ["Y", 0.2275, 0.6703, 0.7507], ["O", 0.5668, 0.6568, 0.8407], ["Al", 0.6381, 0.3104, 0.6465], ["O", 0.7404, 0.4659, 0.9449], ["O", 0.8629, 0.8608, 0.9813], ["O", 0.5462, 0.2677, 0.8794], ["O", 0.5625, 0.9491, 0.497], ["O", 0.5732, 0.7122, 0.7581], ["O", 0.984, 0.6631, 0.9497], ["Y", 0.7937, 0.8092, 0.6544], ["Al", 0.8214, 0.2702, 0.8485], ["O", 0.644, 0.1348, 0.4604], ["Y", 0.0736, 0.3566, 0.813], ["Al", 0.1859, 0.6617, 0.5247], ["O", 0.2883, 0.093, 0.7425], ["Al", 0.0193, 0.5267, 0.7241], ["Al", 0.7148, 0.6619, 0.7409], ["Y", 0.8103, 0.8899, 0.9162], ["O", 0.3351, 0.3645, 0.849], ["O", 0.282, 0.257, 0.5947], ["O", 0.7032, 0.8029, 0.544], ["Al", 0.4657, 0.2934, 0.834], ["O", 0.0318, 0.6569, 0.7522], ["O", 0.3144, 0.4894, 0.6283], ["O", 0.9433, 0.9813, 0.7633], ["O", 0.2451, 0.9878, 0.8988], ["Al", 0.3925, 0.3892, 0.5957], ["O", 0.6599, 0.9067, 0.6232], ["Al", 0.0129, 0.4872, 0.632], ["Al", 0.8389, 0.1114, 0.7855], ["O", 0.1736, 0.5126, 0.7129], ["Y", 0.5972, 0.0249, 0.8306], ["Y", 0.8887, 0.5493, 0.8925], ["O", 0.766, 0.26, 0.9], ["O", 0.0853, 0.203, 0.7354], ["O", 0.7323, 0.6763, 0.9062], ["Al", 0.4346, 0.0889, 0.7605], ["Y", 0.9736, 0.7915, 0.797], ["O", 0.2339, 0.5209, 0.5273], ["Al", 0.7059, 0.7253, 0.8539], ["O", 0.0504, 0.7374, 0.5429], ["O", 0.8522, 0.6704, 0.6011], ["O", 0.9447, 0.2414, 0.956], ["Al", 0.3063, 0.8335, 0.6815], ["O", 0.7163, 0.2067, 0.8157], ["Y", 0.5665, 0.0253, 0.6694], ["Al", 0.7638, 0.498, 0.6691], ["O", 0.2552, 0.882, 0.6333], ["O", 0.3274, 0.0642, 0.534], ["O", 0.5688, 0.245, 0.9559], ["Al", 0.3862, 0.9274, 0.9115], ["Al", 0.7275, 0.6533, 0.5682], ["O", 0.8055, 0.8593, 0.4655], ["Al", 0.2381, 0.2363, 0.7345], ["Al", 0.6897, 0.1907, 0.5166], ["Al", 0.8432, 0.1554, 0.9311], ["O", 0.3321, 0.5909, 0.8708], ["O", 0.5108, 0.4043, 0.7986], ["O", 0.6176, 0.6283, 0.9869], ["O", 0.9367, 0.1719, 0.8246], ["Al", 0.2092, 0.1331, 0.9153], ["O", 0.4859, 0.313, 0.6319], ["O", 0.659, 0.5862, 0.4607], ["O", 0.4596, 0.1585, 0.8092], ["O", 0.5709, 0.1464, 0.5463], ["O", 0.2971, 0.2884, 0.6857], ["O", 0.8091, 0.2574, 0.5496], ["O", 0.4576, 0.8979, 0.5708], ["Al", 0.0189, 0.0779, 0.8595], ["O", 0.6915, 0.8769, 0.8625], ["O", 0.9097, 0.0934, 0.6038], ["O", 0.2273, 0.8023, 0.4975], ["O", 0.1758, 0.7527, 0.8179], ["O", 0.7291, 0.4194, 0.6202], ["O", 0.2767, 0.7155, 0.5748], ["O", 0.116, 0.1866, 0.8767], ["O", 0.5423, 0.4753, 0.9123], ["Al", 0.6188, 0.5987, 0.9331], ["O", 0.6755, 0.3874, 0.6932], ["Al", 0.305, 0.8709, 0.5808], ["O", 0.4471, 0.4171, 0.5485], ["Al", 0.7213, 0.9202, 0.5081], ["O", 0.0158, 0.9733, 0.4963], ["Al", 0.6404, 0.349, 0.9199], ["O", 0.6651, 0.892, 0.7113], ["O", 0.4989, 0.712, 0.9271], ["Al", 0.3233, 0.4504, 0.8019], ["O", 0.6938, 0.167, 0.6488], ["O", 0.2245, 0.5453, 0.9543], ["Y", 0.0623, 0.2258, 0.6191], ["O", 0.2013, 0.8505, 0.722], ["O", 0.7343, 0.9982, 0.783], ["O", 0.081, 0.5459, 0.8843], ["O", 0.0717, 0.1724, 0.5513], ["O", 0.3719, 0.8952, 0.9663], ["O", 0.7493, 0.0464, 0.9533], ["O", 0.822, 0.7742, 0.7513], ["Al", 0.9979, 0.7184, 0.5939], ["Al", 0.1226, 0.6335, 0.9287], ["O", 0.9779, 0.4014, 0.752], ["O", 0.854, 0.9845, 0.6858], ["O", 0.0687, 0.94, 0.8428], ["Al", 0.5887, 0.8226, 0.5855], ["Al", 0.1051, 0.8778, 0.5223], ["Al", 0.3647, 0.2101, 0.6422], ["Al", 0.8401, 0.1126, 0.6528], ["Al", 0.2557, 0.6365, 0.6222], ["Al", 0.4842, 0.1714, 0.9167], ["O", 0.1783, 0.5185, 0.8102], ["O", 0.3863, 0.5789, 0.7788], ["O", 0.9003, 0.4733, 0.4756], ["O", 0.1593, 0.1042, 0.969], ["Al", 0.1112, 0.9406, 0.6219], ["O", 0.4424, 0.8788, 0.6986], ["Y", 0.3512, 0.4301, 0.9136], ["O", 0.956, 0.4055, 0.592], ["Al", 0.7545, 0.4792, 0.4883], ["Al", 0.2397, 0.4314, 0.6733], ["O", 0.1109, 0.3846, 0.6508]]}, "definitions": "The barrier for holes is the channel's valence edge less the insulator's, and that for electrons is the insulator's conduction edge less the channel's. By our own rule, the glass's valence edge passes over one filled level for every 20 anions, which in oxides usually puts it 0.2 to 0.7 eV under the highest, and with nitrogen can put it further. Its conduction edge passes over up to as many empty levels that are spread over fewer than ten atoms.", "run_times": ["r²SCAN and HSE06 on the channel's crystal in our DFT code (8 atoms): 46 s on 16 vCPUs (Intel Xeon).", "melt, quench and vibrations of the glass with PET-MAD, 6 runs (115 atoms): 1,023 to 2,769 s each on 4 vCPUs (AMD EPYC, Intel Xeon).", "r²SCAN relaxation of the glass in our DFT code, 6 runs (115 atoms): 111 to 410 s each on 16 vCPUs (AMD EPYC, Intel Xeon).", "levels of the glass in our DFT code, once with HSE06 and twice with dielectric-dependent PBE0, 6 runs (115 atoms): 162 to 197 s each on 16 vCPUs (AMD EPYC).", "melt and quench of the insulator on the channel with PET-MAD, 10 runs (250 atoms): 612 to 1,715 s each on 16 vCPUs (AMD EPYC, Intel Xeon).", "r²SCAN relaxation of the stack in our DFT code, 10 runs (250 atoms): 239 to 473 s each on 16 vCPUs (AMD EPYC, Intel Xeon)."]}